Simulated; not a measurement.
{"formula": "HfS2", "space_group": "R-3m", "property": "quasiparticle band gap", "method": {"name": "G₀W₀ from r²SCAN, without phonons or spin–orbit coupling, but for the values that name the coupling", "program": "dft", "known_error": "In our tests on nine chalcogenides, nitrides and silicides of early transition metals, G₀W₀ from r²SCAN missed the measured gap by 0.15 eV on average, and was usually too wide."}, "notes": ["For the gap with spin–orbit coupling, each band edge is moved as the coupling moves it in r²SCAN.", "The DFT code gives the quasiparticle levels, and our own scripts extrapolate them in plane waves and k-points and interpolate them onto a denser mesh of k-points.", "Coordinates of k are in the reciprocal axes of the conventional cell."], "structure": {"cell": {"a": 3.632, "c": 35.655}, "sites": [["Hf", "6c", 0, 0, 0.0824], ["S", "6c", 0, 0, 0.2106], ["S", "6c", 0, 0, 0.3755]], "relaxed_in": "r²SCAN+rVV10", "starting_structure": "a calculated one from the Alexandria database"}, "values": {"band_gap_eV": 2.14, "gap_type": "indirect", "valence_top_at": "near k = (0.06, 0.06, 0)", "conduction_bottom_at": "zone-boundary point k = (0.5, 0, 0.5)", "least_direct_gap_eV": 3.05, "least_direct_gap_at": "near k = (0, 0.18, 0.03)", "numerical_error_eV": 0.06, "quasiparticle_weight_at_valence_top": 0.76, "quasiparticle_weight_at_conduction_bottom": 0.78, "gap_between_the_same_states_in_r²SCAN_eV": 1.31, "gap_between_the_same_states_with_bare_exchange_eV": 7.8, "band_gap_with_spin_orbit_eV": 2.14, "least_direct_gap_with_spin_orbit_eV": 3.05}, "measured": ["Measured on HfS2 (P-3m1): band gap 1.7 eV.", "Measured on HfS2 (phase not stated): band gap 1.96 eV (single crystal, 298 K, indirect, E perpendicular to c, optical transmission).", "Measured on HfS2 (C6): band gap 1.96 eV (indirect)."], "ground_state": {"method": "r²SCAN+rVV10", "program": "dft", "energy_above_hull_meV_per_atom": 0, "band_gap_eV": 1.29, "band_gap_with_spin_orbit_eV": 1.29, "magnetic_order": "none"}, "notes_on_the_results": {"notes": ["G₀W₀ starts from r²SCAN without rVV10, whose gap on this structure is 1.31 eV.", "On 128 k-points, with the screening and the empty bands cut off at 100 eV, G₀W₀'s gap is an unconverged 2.04 eV. Extrapolating the mesh, from 49 and 128 points, changes that by 0.00 eV. Extrapolating the basis, by runs with harder PAW files and cutoffs of up to 260 eV on a coarser mesh, and by a remainder that is fitted to higher cutoffs in small cells, changes it by +0.10 eV. An edge lies between the mesh's points, where the correction is interpolated. The numerical error is about ±0.06 eV, mostly from the basis.", "Spin–orbit coupling changes r²SCAN's gap by under 0.02 eV."]}, "run_times": {"this_property": ["G₀W₀@r²SCAN quasiparticle energies with their ground state, 4 runs (6 atoms): from 9 s (16 k-points, 346 bands, 100 eV screening cutoff) to 25 s (16 k-points, 691 bands, 165 eV screening cutoff) on 4 vCPUs (AMD EPYC), summing to 65 s.", "G₀W₀@r²SCAN quasiparticle energies with their ground state, 2 runs (6 atoms): 13 s (128 k-points, 346 bands, 100 eV screening cutoff) and 20 s (16 k-points, 1,330 bands, 260 eV screening cutoff) on 16 vCPUs (AMD EPYC).", "r²SCAN+rVV10 single point with band energies, 2 runs (6 atoms, 100 k-points): 6 s (bands at 3 k-points) and 7 s (bands at 21 k-points) on 4 vCPUs (AMD EPYC).", "r²SCAN single point, 2 runs (6 atoms): 6 s (100 k-points) and 9 s (338 k-points) on 4 vCPUs (AMD EPYC).", "r²SCAN single point with band energies, 4 runs (6 atoms, 100 k-points): from 4 s (bands at 3 k-points) to 9 s (bands at 61 k-points) on 4 vCPUs (AMD EPYC), summing to 26 s.", "r²SCAN+SOC single point with band energies (6 atoms, 100 k-points, with a search for the band edges over many further k-points): 9 s on 16 vCPUs (AMD EPYC).", "Together these used 19 vCPU-minutes."]}}